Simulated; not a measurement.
{"formula": "C28H30O2S2", "space_group": "P-1", "property": "effective masses", "method": {"name": "r²SCAN+rVV10 without spin–orbit coupling or phonons, as the bare bands' conductivity masses, averaged over each edge's carriers at 300 K", "program": "The DFT code and BoltzTraP2 26.3.1", "known_error": "We have no test on crystals of molecules, whose masses depend strongly on the functional, and whose real carriers often hop as small polarons."}, "notes": ["A carrier's mass is the harmonic mean over directions.", "The distance to the next band is the least at one k-point, among the states within 0.1 eV of the edge.", "Values are capped at 50 mₑ. A heavier mass is only rough, and the interpolation's noise can make it far too light.", "Coordinates of k are in the reciprocal axes of the conventional cell."], "caution": "Some of these results are doubtful; see the notes after them.", "structure": {"cell": {"a": 4.988, "b": 7.679, "c": 15.224, "alpha": 88.31, "beta": 88.07, "gamma": 77.56}, "sites": [["C", "2i", 0.0224, 0.2652, 0.4724], ["C", "2i", 0.0519, 0.1723, 0.5589], ["C", "2i", 0.1375, 0.1668, 0.9562], ["C", "2i", 0.1344, 0.7482, 0.7892], ["C", "2i", 0.1389, 0.4568, 0.8728], ["C", "2i", 0.1802, 0.7601, 0.3902], ["C", "2i", 0.1642, 0.0111, 0.6878], ["C", "2i", 0.2478, 0.0422, 0.6031], ["C", "2i", 0.2515, 0.606, 0.522], ["C", "2i", 0.309, 0.297, 0.9218], ["C", "2i", 0.3085, 0.877, 0.7527], ["C", "2i", 0.3052, 0.591, 0.8395], ["C", "2i", 0.3716, 0.6225, 0.4379], ["C", "2i", 0.375, 0.4845, 0.5853], ["H", "2i", -0.0256, 0.2314, 1.0017], ["H", "2i", -0.0316, 0.8195, 0.8324], ["H", "2i", -0.0311, 0.5232, 0.9159], ["H", "2i", 0.0336, 0.7006, 0.7348], ["H", "2i", 0.0378, 0.1163, 0.9024], ["H", "2i", 0.0423, 0.4095, 0.8171], ["H", "2i", 0.2608, 0.052, 0.9908], ["H", "2i", 0.2756, 0.4736, 0.6491], ["H", "2i", 0.3811, 0.9429, 0.8074], ["H", "2i", 0.4018, 0.6397, 0.8949], ["H", "2i", 0.4098, 0.3445, 0.9764], ["H", "2i", 0.4425, 0.9696, 0.5763], ["H", "2i", 0.4754, 0.2288, 0.878], ["H", "2i", 0.4758, 0.5238, 0.7967], ["H", "2i", 0.492, 0.8022, 0.7186], ["O", "2i", 0.1821, 0.2471, 0.4095], ["S", "2i", 0.1602, 0.8565, 0.2881]], "relaxed_in": "r²SCAN+rVV10", "starting_structure": "a measured one from the Crystallography Open Database"}, "values": {"electron_mass_mₑ": 1.8, "electron_masses_by_direction_mₑ": {"at 4° from the normal to the bc plane": 0.82, "at 3° from b": 2.4, "normal to the ab plane": "over 50"}, "electron_density_of_states_mass_mₑ": 2.4, "effective_density_of_conduction_states_at_300_K_per_cm3": 9.2e+19, "conduction_bottom_at": "zone-boundary point k = (0.5, 0.5, 0)", "distance_to_the_next_conduction_band_eV": 1.2, "hole_mass_mₑ": 2.4, "hole_masses_by_direction_mₑ": {"at 23° from the normal to the bc plane": 1.1, "at 6° from [110]": 2.8, "normal to the ab plane": "over 50"}, "hole_density_of_states_mass_mₑ": 2.8, "effective_density_of_valence_states_at_300_K_per_cm3": 1.1e+20, "valence_top_at": "zone-boundary point k = (0.5, 0, 0)", "distance_to_the_next_valence_band_eV": 1.04}, "ground_state": {"method": "r²SCAN+rVV10", "program": "dft", "energy_above_hull_meV_per_atom": 138, "magnetic_order": "none"}, "notes_on_the_results": {"notes": ["Electrons, whose edge lies at the zone-boundary point k = (0.5, 0.5, 0): 0.82 mₑ at 4° from the normal to the bc plane, 2.37 at 3° from b and over 100000 normal to the ab plane, with a harmonic mean of 1.83. Their density-of-states mass, with all bands and valleys, is 2.38 mₑ. At the edge's own wavevector, the next band lies 1.36 eV higher. Among the states within 0.1 eV of the edge, that vertical distance falls to about 1.20 eV.", "Holes, whose edge lies at the zone-boundary point k = (0.5, 0, 0): 1.11 mₑ at 23° from the normal to the bc plane, 2.75 at 6° from [110] and 29000 normal to the ab plane, with a harmonic mean of 2.38. Their density-of-states mass, with all bands and valleys, is 2.76 mₑ. At the edge's own wavevector, the next band lies 1.13 eV lower. Among the states within 0.1 eV of the edge, that vertical distance falls to about 1.04 eV.", "The gap of these bands, 0.73 eV, is well under HSE06's with spin–orbit coupling, 1.36, so their edges may be other states than the real ones, or have other shapes.", "The remaining notes are on the crystal's structure and ground state.", "Its volume ends 8% smaller than in the measured structure from which it began. The calculation leaves out thermal and zero-point expansion.", "In our tests on crystals of molecules, so narrow a gap in r²SCAN+rVV10 was typically 25 to 40% narrower than HSE06's, which may itself be too narrow."]}, "run_times": {"this_property": ["r²SCAN+rVV10 single point with band energies, 5 runs (62 atoms, 40 k-points): from 17 s (bands at 58 k-points) to 83 s (bands at 250 k-points) on 16 vCPUs (AMD EPYC), summing to 4.0 min.", "BoltzTraP2, band interpolation and Boltzmann transport (62 atoms, 2 bands, 526 irreducible k-points): 5 s on 4 vCPUs (AMD EPYC).", "Together these used 65 vCPU-minutes."]}}